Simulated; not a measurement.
{"formula": "C15H11BrO2S", "space_group": "P-1", "property": "refractive index and optical absorption", "method": {"name": "r²SCAN+rVV10 by independent particles, moved to HSE06's gap, without excitons, local fields, phonons or spin–orbit coupling", "program": "dft", "known_error": "In our tests on three crystals of molecules or rare-gas atoms the refractive index was 6 to 9% too high, partly because their relaxed cells are denser than the measured ones."}, "notes": ["Local fields, which are strong in a molecule or a molecular ion, would lower the index most along its bonds, and can halve the birefringence, though they hardly changed a carbonate's.", "The onsets rest on HSE06's gap, which is too narrow in such crystals, and leave out excitons, which lower a real edge and so take back much of that error, or reverse it. In our two tests, that gap lay 0.3 and 0.4 eV above the measured edge of absorption.", "Coordinates of k are in the reciprocal axes of the conventional cell.", "The remaining notes are on the crystal's structure and ground state.", "In a crystal of molecules, the gap in r²SCAN+rVV10 was typically 35 to 45% narrower than by G₀W₀ in our tests."], "caution": "The crystal's structure or ground state is in some doubt; see the notes after the results.", "structure": {"cell": {"a": 8.219, "b": 7.664, "c": 10.738, "alpha": 92.21, "beta": 94.53, "gamma": 110.71}, "sites": [["C", "2i", -0.0009, 0.2472, 0.4661], ["C", "2i", 0.0146, 0.2221, 0.2379], ["C", "2i", 0.0557, 0.8635, 0.8801], ["C", "2i", 0.0704, 0.7397, 0.423], ["C", "2i", 0.0745, 0.8418, 0.6569], ["C", "2i", 0.0732, 0.3644, 0.6677], ["C", "2i", 0.0918, 0.4201, 0.7949], ["C", "2i", 0.2154, 0.0121, 0.8953], ["C", "2i", 0.2336, 0.9931, 0.673], ["C", "2i", 0.2218, 0.4099, 0.6023], ["C", "2i", 0.2599, 0.519, 0.8488], ["C", "2i", 0.304, 0.0765, 0.7916], ["C", "2i", 0.309, 1.0047, 0.3086], ["C", "2i", 0.3892, 0.5105, 0.6554], ["C", "2i", 0.4067, 0.5658, 0.782], ["H", "2i", -0.0194, 0.3894, 0.849], ["H", "2i", 0.0132, 0.1885, 0.0392], ["H", "2i", 0.1358, 0.342, 0.2496], ["H", "2i", 0.212, 0.9575, 0.2273], ["H", "2i", 0.2711, 0.0784, 0.9877], ["H", "2i", 0.3007, 0.0494, 0.5924], ["H", "2i", 0.2853, 0.1117, 0.3665], ["H", "2i", 0.4265, 0.194, 0.8016], ["H", "2i", 0.4413, 0.0572, 0.2805], ["H", "2i", 0.4649, 0.3591, 0.1701], ["H", "2i", 0.4973, 0.4602, 0.3961], ["O", "2i", 0.1772, 0.337, 0.481], ["O", "2i", 0.3119, 0.6624, 0.3099], ["S", "2i", 0.2942, 0.8077, 0.3995], ["Br", "2i", 0.2933, 0.5907, 0.0231]], "relaxed_in": "r²SCAN+rVV10", "starting_structure": "a measured one from the Crystallography Open Database"}, "values": {"refractive_index_at_long_wavelengths": 1.9, "electronic_permittivity": 3.62, "refractive_index_at_589_nm": 1.99, "refractive_index_at_589_nm_by_polarisation": {"at 19° from b": 1.63, "at 35° from a": 1.98, "at 26° from c": 2.32}, "birefringence_at_long_wavelengths": 0.554, "birefringence_at_589_nm": 0.692, "abbe_number": 12, "onset_of_direct_absorption_at_1_per_μm_eV": 3.58, "onset_above_band_gap_eV": 0.03, "onset_of_direct_absorption_at_10_per_μm_eV": 3.61, "direct_absorption_at_589_nm_per_μm": 0, "efficiency_of_an_ideal_solar_cell_0.5_μm_thick_by_direct_absorption_percent": 1.0}, "ground_state": {"method": "r²SCAN+rVV10", "program": "dft", "energy_above_hull_meV_per_atom": 243, "magnetic_order": "none"}, "notes_on_the_results": {"notes": ["Every transition is moved up by 0.66 eV, which makes the least direct gap 3.58 eV, as in HSE06. The band gap in HSE06 is 3.55 eV, and without phonons nothing is absorbed between the two.", "The transition across r²SCAN+rVV10's least direct gap, at the zone-boundary point k = (0, 0.5, 0), is allowed: its Kane energy 2|p|²/m is 2.01 eV, as a mean over polarisations. That is summed over the 2 transitions within about 0.03 eV of the lowest.", "Some polarisation reaches 1 per μm at 3.58 eV, and at 3.90 eV all of them do, a spread of 0.32 eV. The first polarisation lies at 37° from c and the last at 14° from b, 89° apart.", "Up to 11 eV, the mean ε₂, smoothed by 0.1 eV, has peaks of 6.3 at 3.9 eV, 1.7 at 4.4 eV, 3.3 at 6.2 eV and 2.5 at 9.4 eV.", "The remaining notes are on the crystal's structure and ground state.", "Its cell's b ends 6% shorter than in the measured structure from which it began. The calculation leaves out thermal and zero-point expansion."]}, "run_times": {"this_property": ["HSE06 single point with band energies (60 atoms, 18 k-points, bands at 7 k-points): 87 s on 32 vCPUs (Intel Xeon).", "r²SCAN+rVV10 single point with independent-particle optics (60 atoms, 36 k-points, 245 bands, k·p interpolation between the k-points): 44 s on 16 vCPUs (AMD EPYC).", "r²SCAN+rVV10 single point with independent-particle optics (60 atoms, 36 k-points, 1 k-point for the optics, 85 empty bands): 29 s on 16 vCPUs (AMD EPYC).", "Together these used 66 vCPU-minutes."]}}